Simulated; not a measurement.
{"formula": "CaLaPt8B2", "space_group": "P6/mmm", "property": "electric field gradients and quadrupole couplings", "method": {"name": "r²SCAN", "program": "dft", "known_error": "These runs use's own PAW data, which differ from the ground state's."}, "notes": ["The gradients are for atoms at rest. Vzz is the tensor's principal value of largest size. A coupling is the size of eQVzz/h, for the isotope's tabulated quadrupole moment Q (Stone, IAEA, INDC(NDS)-0833, 2021). A site's number counts its element's sites in the structure's order.", "Spin–orbit coupling is left out, which can move the gradients at and beside Pt. In our tests it moved some heavy elements' by next to nothing, and Bi's in Bi₂Se₃ by over half."], "caution": "Some of these results are doubtful; see the notes after them.", "values": {"sites": {"Ca": {"Vzz_1e21_V_per_m2": 4.17, "asymmetry": 0.0, "isotope": "43Ca", "quadrupole_coupling_size_MHz": 4.12, "highest_NQR_line_MHz": 0.882}, "La": {"Vzz_1e21_V_per_m2": 15.2, "asymmetry": 0.0, "isotope": "139La", "quadrupole_coupling_size_MHz": 75.9, "highest_NQR_line_MHz": 16.3}, "Pt1": {"Vzz_1e21_V_per_m2": -10.3, "asymmetry": 0.0, "Vzz_axis": "along c"}, "Pt2": {"Vzz_1e21_V_per_m2": -20.8, "asymmetry": 0.85, "Vzz_axis": "at right angles to c"}, "B": {"Vzz_1e21_V_per_m2": -0.31, "asymmetry": 0.0, "isotope": "11B", "quadrupole_coupling_size_MHz": 0.309, "highest_NQR_line_MHz": 0.154}}}, "structure": {"cell": {"a": 5.487, "c": 7.623}, "sites": [["Ca", "1a", 0, 0, 0], ["La", "1b", 0, 0, 0.5], ["Pt", "2c", "1/3", "2/3", 0], ["Pt", "6i", 0.5, 0, 0.2993], ["B", "2d", "1/3", "2/3", 0.5]], "relaxed_in": "r²SCAN", "starting_structure": "a calculated one from the Open Quantum Materials Database"}, "ground_state": {"method": "r²SCAN", "program": "dft", "energy_above_hull_meV_per_atom": 84, "magnetic_order": "none"}, "notes_on_the_results": {"notes": ["By Löwdin's projections in the DFT code, Pt1's d orbitals hold 9.14 electrons, and dxy + dx²−y² − (dxz + dyz)/2 − dz² is +0.20, with z along the axis of Vzz; Pt2's d orbitals hold 8.88 electrons, and dxy + dx²−y² − (dxz + dyz)/2 − dz² is +0.14, with z along the axis of Vzz. These counts move charge from anions to cations, so they compare only between sites with like neighbours, and to about 0.03 electron. A positive imbalance makes Vzz more positive, but uneven p orbitals, which aren't counted, often outweigh it.", "The gradient at Pt1 and Pt2 is what is left of large parts that cancel.", "At Ca, La and B, a coarser mesh of k-points may change the gradient by up to a quarter, or by 0.04 × 10²¹ V/m² where it is small.", "We haven't compared a gradient at Pt1 and Pt2 with measurement, so the known error doesn't cover it.", "Where the asymmetry is near 1, Vzz's sign and axis say little.", "The remaining notes are on the crystal's structure and ground state.", "The crystal lies 84 meV per atom above another structure of this formula, one from OQMD in space group P6/mmm too but with its atoms arranged differently."]}, "run_times": {"this_property": ["r²SCAN single point with electric field gradients (12 atoms, 1,296 k-points): 98 s on 4 vCPUs (Intel Xeon).", "r²SCAN single point with electric field gradients on a coarser k-mesh as a check (12 atoms, 567 k-points): 40 s on 4 vCPUs (Intel Xeon).", "r²SCAN single point (12 atoms, 567 k-points): 32 s on 4 vCPUs (Intel Xeon).", "Together these used 11 vCPU-minutes."]}}